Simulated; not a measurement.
{"formula": "La4Ti9Si4O30", "space_group": "C2/m", "property": "magnetic moments under pressure", "method": {"name": "r²SCAN+U (U = 1.4 eV on Ti), from cells of slightly less and more volume with the shape and atoms relaxed, at 0 K", "program": "dft", "known_error": "In our tests of r²SCAN on three strongly magnetic metals, the net moment's fall with pressure was within 12% of the measured one in two of them, but three times too small in YFe₂, and in 29 crystals whose d ln m/d ln V was 1 or more, another meta-GGA found no magnetic order in half, and typically differed by a factor of two in the rest."}, "notes": ["The remaining notes are on the crystal's structure and ground state.", "r²SCAN+U can choose the wrong magnetic order, or give one to a crystal that really has none.", "A U can give moments to a compound with one d electron that really has none, as it does the metal SrVO₃, and VO₂, whose ions really pair."], "caution": "The crystal's structure or ground state is in some doubt; see the notes after the results.", "structure": {"cell": {"a": 13.598, "b": 5.757, "c": 14.246, "beta": 95.38}, "sites": [["La", "4i", 0.2003, 0, 0.1853], ["La", "4i", 0.4833, 0, 0.1895], ["Ti", "2a", 0, 0, 0], ["Ti", "4i", 0.0967, 0, 0.3831], ["Ti", "4i", 0.3686, 0, 0.6181], ["Ti", "8j", 0.1361, 0.2652, 0.6101], ["Si", "4i", 0.1513, 0, 0.821], ["Si", "4i", 0.3511, 0, 0.9645], ["O", "4i", 0.039, 0, 0.6185], ["O", "4i", 0.0549, 0, 0.878], ["O", "4i", 0.2338, 0, 0.616], ["O", "4i", 0.2506, 0, 0.8929], ["O", "4i", 0.2599, 0, 0.3674], ["O", "4i", 0.333, 0, 0.0734], ["O", "4i", 0.4625, 0, 0.3648], ["O", "8j", 0.0901, 0.2689, 0.0677], ["O", "8j", 0.1047, 0.2512, 0.2849], ["O", "8j", 0.1213, 0.2533, 0.4744], ["O", "8j", 0.1533, 0.2378, 0.7599]], "relaxed_in": "r²SCAN+U (U = 1.4 eV on Ti)", "starting_structure": "a calculated one from the Materials Project"}, "values": {"log_moment_slope_with_log_volume": 0.32, "hydrostatic_bulk_modulus_GPa": 147}, "ground_state": {"method": "r²SCAN+U", "program": "dft", "energy_above_hull_meV_per_atom": 0, "magnetic_order": "ferromagnetic", "kind_of_order_is_decided_in_this_method": false}, "notes_on_the_results": {"notes": ["With 2% less and more volume (steps of 0.02 in ln V), and the shape and atoms relaxed, in the same magnetic order, the pressure changes by +3.18 and −2.70 GPa, which is a bulk modulus of 147 GPa. Each 1% of volume changes a by 0.60%, b by 0.20% and c by 0.20%, and the angles too.", "The integral of the spin density's size, which is 0.10 μB per atom, changes by −0.64% when squeezed and by +0.62% when stretched, so d ln m/d ln V is 0.32. The net moment doesn't change.", "The remaining notes are on the crystal's structure and ground state.", "The magnetic order is undecided, since the lowest states are too close to rank with confidence.", "The ground state's Fermi level lies about 1.3 eV above a gap of about 1.8 eV, with 4 electrons between them for every 47 atoms.", "The crystal comes out as a metal with its U, which suits insulators: a U favours moments, and an order of charges or orbitals that would open a gap can be missed."]}, "run_times": {"this_property": ["r²SCAN+U relaxation in a fixed cell, 9 runs (47 atoms, 180 k-points, spin-polarised): from 3.3 min (5 steps) to 9.2 min (6 steps) on 16 vCPUs, summing to 55 min."]}}